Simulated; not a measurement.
{"formula": "Sr2In3Bi2", "space_group": "C2/m", "property": "orbital make-up of the electronic states", "method": {"name": "r²SCAN+rVV10, with Löwdin's projections of the states", "program": "our DFT code", "known_error": "In our tests on 61 crystals, our DFT code and VASP agreed within 0.05 eV on a centre and 1 point on a share nine times in ten, but another choice of orbitals often changes a share by 10 to 60% of itself, and typically moves a centre by 0.1 eV, or by 0.3 for an early metal's d and 0.7 for a metal's p."}, "notes": ["Our DFT code projects the states on free atoms' orbitals, made orthogonal by Löwdin's method, and our own script averages over energy, so counts and shares are approximate.", "A shell's centre is the mean energy of the middle 80% of its filled states, over all its element's atoms, and its marks are the means around their 10% and 90% points. Its count includes its share of the bonds, so a formally empty shell has one too.", "Energies are from the Fermi level, and states are counted down to −17 eV. A shell may have gaps between its marks, so its centre is a mean and needn't be a level. Weight in a distant band can pull a mark far out, and the centre too.", "Densities of states are of both spins, and are converged to about 5%, except beside narrow peaks and in dips. Those at the Fermi level are averaged over about 0.1 eV, so beside a steep edge they take in its tail.", "The rest of the states lies in shells that aren't named, such as most elements' outer s, or in no orbital, as between the atoms. Most metals' empty p shells aren't projected on, so their neighbours' counts and shares take in part of that weight.", "The empty d shell of Sr is projected on for the shares, and not for the counts.", "The d shell of Sr is wide enough to take in part of the neighbours' states, so its weight at the Fermi level can be too high.", "These states are calculated without spin–orbit coupling, which would split Bi 6p and In 5p."], "structure": {"cell": {"a": 11.751, "b": 5.241, "c": 7.387, "beta": 102.91}, "sites": [["Sr", "4i", 0.3641, 0, 0.24], ["In", "2a", 0, 0, 0], ["In", "4i", 0.0958, 0, 0.4067], ["Bi", "4i", 0.3379, 0, 0.7562]], "relaxed_in": "r²SCAN+rVV10", "starting_structure": "a calculated one from the Alexandria database"}, "values": {"filled_shells": {"In 5s": {"electrons_per_atom": 1.4, "centre_eV": -5.34, "lower_mark_eV": -8.1, "upper_mark_eV": -1.3}, "In 5p": {"electrons_per_atom": 2.2, "centre_eV": null, "lower_mark_eV": null, "upper_mark_eV": -0.4}, "Bi 6s": {"electrons_per_atom": 1.8, "centre_eV": -11.02, "lower_mark_eV": -11.6, "upper_mark_eV": -6.2}, "Bi 6p": {"electrons_per_atom": 3.8, "centre_eV": -2.57, "lower_mark_eV": -5.5, "upper_mark_eV": -0.8}}, "states_at_the_fermi_level_per_eV_per_atom": 0.41, "mean_states_per_eV_per_atom_in_ranges_from_the_fermi_level": {"−1.5 to 0 eV": 0.43, "−0.3 to 0 eV": 0.44, "0 to 0.3 eV": 0.4, "0 to 1.5 eV": 0.48}, "shares_at_the_fermi_level_percent": {"In 5p": 37, "Bi 6p": 22, "Sr 4d": 19, "In 5s": 13, "Bi 6s": 3, "the rest": 5}, "states_at_the_fermi_level_per_eV_per_atom_of_its_element": {"Sr 4d": 0.28, "In 5s": 0.12, "In 5p": 0.36, "Bi 6s": 0.045, "Bi 6p": 0.32}}, "ground_state": {"method": "r²SCAN+rVV10", "program": "our DFT code", "energy_above_hull_meV_per_atom": 114, "magnetic_order": "none"}, "notes_on_the_results": {"notes": ["Part of In 5p lies far down, among the s bands, which pull its lower mark down to −8.7 eV, and can pull its centre too, which comes out at −2.91 eV, so neither is given as a value.", "Within 1.5 eV of the Fermi level the density of states, per eV and atom and averaged over about 0.1 eV, is highest (0.60) at the upper end of that range. Within 1.5 eV of the Fermi level it is lowest (0.38) at +0.15 eV."]}, "run_times": {"this_property": ["Our DFT code, r²SCAN+rVV10 single point with density of states, 2 runs (7 atoms, 320 k-points, 1,764-point k-mesh for the density of states): 43 to 58 s each on 16 vCPUs (Intel Xeon).", "Of these, the runs added for the analysis of the shells (methods run: r²SCAN+rVV10) used 11 vCPU-minutes.", "Of these, the runs added for the analysis of the Fermi level (methods run: r²SCAN+rVV10) used 15 vCPU-minutes.", "A calculation may also rest on runs that weren't added for it."]}}